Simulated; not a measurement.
{"formula": "YbSi2", "space_group": "P6/mmm", "property": "optical response and colour of a metal", "method": {"name": "r²SCAN", "program": "dft", "known_error": "In our tests on 21 metals, its reflectance near 633 nm missed the measured one by 4 percentage points in the median, but by 19 to 28 in copper, TiN and AuAl₂, and in an earlier test by 38 in VN."}, "notes": ["The spectrum is that of independent particles, without local fields or spin–orbit coupling. The free electrons' damping isn't calculated, but taken as 0.1 eV. The transitions between bands are smeared by 0.1 eV, and their lifetimes, which would smooth peaks and dips, are left out.", "A reflectance is a flat surface's at normal incidence, and the colour is that of its mirror reflection in daylight. They and ε are means over polarisations. The film is free-standing and has that mean ε, and the sunlight is AM1.5G. The sphere is far smaller than the wavelength, and a value for a range is a mean over photon energy.", "Correlation, which makes the electrons of a narrow f band heavier, is left out, so the real plasma energies are probably lower. r²SCAN misplaces the f levels of Yb, so the transitions from or to them are unreliable.", "The lowest plasmon is taken as the first energy at which ε₁ rises through zero with an ε₂ under 2, or under 5 if that zero is sharp. The strongest peak of energy loss can lie far higher. Over 8 eV ε₁ often grazes zero, so the plasmon can be many eV wide, and another zero could have counted. Its energy hasn't been tested against measurement.", "The remaining notes are on the crystal's structure and ground state.", "A real form can lie above another if it is made at high pressure or temperature. DFT can also misrank two forms, as r²SCAN puts rutile above anatase, and hcp Co above bcc.", "r²SCAN binds trivalent Yb too weakly, by about 0.6 eV for each Yb atom beyond its usual error, and divalent YbCl₂ by 0.4, in our tests against measurement. It also puts Yb's filled 4f levels too high, which narrows the gap of a compound of divalent Yb or closes it."], "caution": "The crystal's structure or ground state is in some doubt; see the notes after the results.", "values": {"unscreened_plasma_energy_of_free_electrons_eV": 3.96, "least_unscreened_plasma_energy_over_polarisations_eV": 3.27, "polarisation_of_plasmon_and_onset": "across c", "lowest_plasmon_eV": 16.28, "interband_onset_eV": null, "reflectance_percent": {"450 nm": 55, "550 nm": 70, "633 nm": 73, "650 nm": 71}, "permittivity_at_633_nm": {"ε1": -18, "ε2": 30}, "interband_ε2": {"0.5 eV": 62, "0.75 eV": 59, "1 eV": 58, "1.25 eV": 50, "1.5 eV": 38, "2 eV": 26, "3 eV": 8.6, "5 eV": 12}, "plasmonic_quality_−ε1/ε2_at_633_nm": 0.62, "colour_CIELAB": {"L*": 87, "a*": -2, "b*": 12, "C*": 12}, "sunlight_absorbed_by_an_opaque_piece_percent": 34, "daylight_through_a_10_nm_film_percent": 22, "width_of_hyperbolic_range_eV": 0.0, "absorption_of_a_small_sphere_in_water_um2_per_um3": {"400 to 700 nm": 19, "700 to 1350 nm": 3.3}, "mean_interband_ε2_from_800_to_2500_nm": 54}, "structure": {"cell": {"a": 4.009, "c": 3.936}, "sites": [["Yb", "1a", 0, 0, 0], ["Si", "2d", "1/3", "2/3", 0.5]], "relaxed_in": "r²SCAN", "starting_structure": "a calculated one from the Materials Project"}, "ground_state": {"method": "r²SCAN", "program": "dft", "energy_above_hull_meV_per_atom": 28, "magnetic_order": "none"}, "notes_on_the_results": {"notes": ["The free electrons' plasma energy is 3.96 eV (4.3 across c and 3.3 along c). The plasmon is given for light polarised across c, where the crystal conducts best. That polarisation's ε₁ first rises through zero at 0.60 eV, but with an ε₂ of 83 that is too damped to count as a plasmon. The lowest zero that is sharp, or has little loss, is the plasmon at 16.28 eV.", "Up to 8 eV, the mean ε₂ of the transitions between bands has a local peak of 14 at 4.8 eV. For light polarised across c, the ε₂ of the transitions between bands is already over 1 at 0.3 eV, the lowest energy that is looked at, so no onset is given. A clear window, in which it stays under 1 just above the plasmon, is looked for only where the plasmon lies under 5 eV.", "At 633 nm, depending on the polarisation, it reflects 75% across c and 68% along c, a contrast of 8 points by the unrounded values.", "Between 0.5 and 5 eV, a small sphere of it in water absorbs with its most prominent peak at 3.80 eV, where its cross-section for each volume is 40 μm² per μm³ and ε is −1.2 + 9.1i for the polarisation that absorbs most. The sphere's plasmon needs ε₁ near −3.5 and a small ε₂.", "From 1.03 eV to 1.87 eV, ε₁ is negative for one polarisation and positive for another, and that is the widest of several such stretches. But to count as hyperbolic it has to be larger in size than ε₂ in both, and no such range is 0.05 eV wide. Within that stretch it comes nearest at 1.72 eV, where ε is −17 + 34i across c and 11 + 28i along c.", "The remaining notes are on the crystal's structure and ground state.", "The crystal lies 28 meV per atom above another structure of this formula, one from the Materials Project in space group I4_1/amd."]}, "run_times": {"this_property": ["r²SCAN single point with independent-particle optics (3 atoms, 11×11×11 k-mesh, 22 empty bands): 5.1 min on 4 vCPUs (AMD EPYC)."]}}